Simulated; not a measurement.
{"formula": "Sr3AsCl3", "space_group": "Pm-3m", "property": "spin–orbit splittings at the band edges", "method": {"name": "r²SCAN with spin–orbit coupling", "program": "dft", "known_error": "In our tests on 11 semiconductors with no atom heavier than tellurium, r²SCAN's split-off energies were typically 5% under the measured ones (in Carrier and Wei, arXiv:cond-mat/0403409), while its gaps are usually too narrow, and its spin splittings have had only one test against measurement (Sakano et al., arXiv:1205.3005)."}, "notes": ["The bands, and so the gap, were made self-consistent with spin–orbit coupling, with no atom moved.", "The crystal has an inversion, which with time reversal keeps every level twofold, so no band's spins are split.", "The remaining notes are on the crystal's structure and ground state.", "The gap in r²SCAN+rVV10 is typically 20 to 30% too narrow, by our tests."], "values": {"r²SCAN_gap_without_the_coupling_eV": 1.96, "r²SCAN_gap_with_the_coupling_eV": 1.9, "valence_top_at": "Γ", "conduction_bottom_at": "Γ", "valence_split_off_energy_eV": 0.19, "valence_spin_splitting_meV": 0, "valence_spin_splitting_coefficient_α_eV_Å": 0, "conduction_split_off_energy_eV": 0.0, "conduction_spin_splitting_meV": 0, "conduction_spin_splitting_coefficient_α_eV_Å": 0}, "structure": {"cell": {"a": 6.053}, "sites": [["Sr", "3c", 0, 0.5, 0.5], ["As", "1b", 0.5, 0.5, 0.5], ["Cl", "3d", 0.5, 0, 0]], "relaxed_in": "r²SCAN+rVV10", "starting_structure": "a calculated one, made by putting other elements into a structure from the Materials Project or the Crystallography Open Database and relaxing it with the learned potential PET-OMat"}, "ground_state": {"method": "r²SCAN+rVV10", "program": "dft", "energy_above_hull_meV_per_atom": 17, "magnetic_order": "none"}, "notes_on_the_results": {"notes": ["Without the coupling, the valence edge at Γ is a threefold level. With it, the edge there is fourfold, counting spins, and a twofold level lies 189 meV lower, which is the split-off energy.", "Without the coupling, the conduction edge at Γ is a threefold level. The coupling splits it by under 3.0 meV."]}, "run_times": {"this_property": ["r²SCAN single point, 2 runs (7 atoms): 7 s (256 k-points) and 8 s (54 k-points) on 4 vCPUs (Intel Xeon).", "r²SCAN single point with band energies, 2 runs (7 atoms, 54 k-points): 6 s (bands at 2 k-points) and 11 s (bands at 19 k-points) on 4 vCPUs (Intel Xeon).", "r²SCAN+SOC single point with band energies (7 atoms, 54 k-points, with a search for the band edges over many further k-points): 8 s on 16 vCPUs (Intel Xeon).", "Together these used 4.3 vCPU-minutes."]}}